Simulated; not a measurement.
{"material": "amorphous B₀.₉Y₀.₁O₁.₅ on GaN", "family": "amorphous insulators on GaN and silicon carbide", "design": {"channel": "GaN", "host": "B", "guest": "Y", "share": 0.1, "nitrogen": 0}, "what": "one cell of amorphous B₀.₉Y₀.₁O₁.₅", "formula": "Y5B45O75", "method": "Quenched from the melt with the learned potential PET-MAD, which also gave the vibrations, and relaxed with its cell in r²SCAN (our DFT code). The gap with vibrations is from one snapshot, so its difference from the gap at rest is noisy. A gap is at Γ. It passes over one filled level for every 20 anions, and up to as many empty ones that are spread over fewer than ten atoms. The optical permittivity is from r²SCAN in VASP.", "check_against_measurements": {"summary": "Barriers for holes were compared with 18 photoemission values from three groups, mostly of simple oxides on GaN. A change of insulator within one group's values was 0.63 eV off, against 1.03 eV for predicting no change, but among the metal oxides alone it was hardly better than predicting no change. Barriers for electrons failed the same check (1.6 eV off, no better than no change), and oxynitrides, the interface's own dipole and the other properties are unchecked.", "properties": {"barrier for holes": {"bar": "missed, with an error in a change of 0.63 eV, where 0.5 was allowed and predicting no change gives 1.03", "least_change_taken_as_resolved": "0.65 eV"}}, "failed": {"barrier for electrons": "an error in a change of 1.63 eV, against a bar of 0.50 and 1.60 for predicting no change"}}, "known_limit": "Against 12 measured cases on GaN and SiC, ten of this method's conduction edges were within about 0.8 eV, as often high as low. MgO's was about 3 eV too low, and that of an oxide of Al and Ti 1.5 eV too high. So a change in the barrier for electrons between insulators was no better than predicting none.", "caveats": ["By our own rule, a cell is partly crystallised if its cations' strongest Bragg peak is over half a perfect crystal's. Glassy ones have 0.15 to 0.4 of it, and some lie between.", "The hybrid's gaps of these glasses can miss those of real films by about 2 eV either way. Silica's is 9.9 eV against a measured 8.9 (Afanas'ev and Stesmans, 2000), and MgO's barriers on GaN are 2.3 eV for holes and 0.1 for electrons, against a measured 1.2 and 2.8 (Supardan and colleagues, 2019)."], "quench_ps": 14.4, "partly_crystallised": false, "density_g_cm3": 2.196, "optical_permittivity_zz": 2.329, "gap_ev": {"r2scan": 5.705, "hse06": 6.822, "dielectric_dependent_pbe0": 9.368, "dielectric_dependent_pbe0_with_vibrations": 9.165}, "cations": {"B": {"anions_around": 3.067, "median_bond_angstrom": 1.369}, "Y": {"anions_around": 6.8, "median_bond_angstrom": 2.32}}, "largest_force_left_ev_angstrom": 0.022, "structure_from_learned_potential": {"lattice_angstrom": [[11.982, 0.0, 0.0], [0.0, 11.982, 0.0], [0.0, 0.0, 11.982]], "sites_fractional": [["O", 0.9988, 0.5679, 0.3405], ["O", 0.2148, 0.4019, 0.6176], ["O", 0.3174, 0.7742, 0.9007], ["O", 0.1341, 0.9911, 0.2465], ["B", 0.6965, 0.0332, 0.4795], ["O", 0.0825, 0.9513, 0.0633], ["B", 0.2594, 0.4507, 0.3186], ["O", 0.9309, 0.798, 0.5583], ["B", 0.6826, 0.082, 0.0206], ["O", 0.4863, 0.7288, 0.4055], ["O", 0.7004, 0.903, 0.8085], ["O", 0.7586, 0.1053, 0.5373], ["B", 0.5121, 0.1513, 0.591], ["O", 0.5284, 0.6783, 0.7518], ["B", 0.0482, 0.0355, 0.6446], ["O", 0.3445, 0.5508, 0.6509], ["B", 0.2934, 0.4579, 0.6817], ["B", 0.8988, 0.855, 0.4651], ["B", 0.7101, 0.2814, 0.756], ["B", 0.9747, 0.0587, 0.4529], ["B", 0.758, 0.2278, 0.5395], ["Y", 0.3284, 0.7177, 0.7067], ["B", 0.9821, 0.8417, 0.65], ["B", 0.2233, 0.213, 0.1856], ["O", 0.009, 0.5344, 0.7407], ["B", 0.5288, 0.0824, 0.3924], ["B", 0.9926, 0.2451, 0.9933], ["O", 0.7823, 0.3449, 0.1382], ["B", 0.1883, 0.4395, 0.5145], ["O", 0.309, 0.6674, 0.0686], ["O", 0.4607, 0.0951, 0.3026], ["B", 0.205, 0.9337, 0.3157], ["O", 0.0565, 0.0849, 0.7461], ["O", 0.318, 0.41, 0.9812], ["Y", 0.5819, 0.8566, 0.6798], ["O", 0.7489, 0.4548, 0.2935], ["B", 0.5075, 0.01, 0.9641], ["B", 0.6822, 0.4471, 0.8755], ["O", 0.8839, 0.2991, 0.297], ["O", 0.1701, 0.1258, 0.0999], ["O", 0.8851, 0.2224, 0.0124], ["O", 0.6682, 0.277, 0.48], ["B", 0.7934, 0.2484, 0.0772], ["B", 0.4936, 0.6665, 0.3078], ["O", 0.1799, 0.5224, 0.278], ["O", 0.4051, 0.6765, 0.2361], ["O", 0.4297, 0.8081, 0.5759], ["O", 0.0223, 0.4507, 0.1837], ["O", 0.1423, 0.2945, 0.2171], ["O", 0.9856, 0.2745, 0.7645], ["O", 0.4261, 0.8753, 0.7808], ["B", 0.3962, 0.3532, 0.1774], ["B", 0.7717, 0.946, 0.882], ["O", 0.8682, 0.2691, 0.495], ["O", 0.4836, 0.0929, 0.4975], ["O", 0.6706, 0.7335, 0.5472], ["O", 0.7636, 0.2678, 0.6577], ["O", 0.5369, 0.0847, 0.6831], ["O", 0.107, 0.6812, 0.4623], ["Y", 0.6218, 0.4882, 0.1433], ["O", 0.5108, 0.2643, 0.598], ["B", 0.409, 0.6437, 0.1258], ["B", 0.348, 0.0781, 0.3025], ["B", 0.0619, 0.5824, 0.4359], ["O", 0.1458, 0.6904, 0.7121], ["B", 0.4059, 0.7587, 0.478], ["O", 0.347, 0.4176, 0.2561], ["O", 0.694, 0.4876, 0.9743], ["B", 0.192, 0.7502, 0.4283], ["O", 0.8214, 0.5122, 0.5585], ["O", 0.4949, 0.598, 0.0738], ["O", 0.9534, 0.1369, 0.3726], ["O", 0.1941, 0.0285, 0.9219], ["O", 0.082, 0.487, 0.5018], ["O", 0.9399, 0.8097, 0.75], ["O", 0.3101, 0.5847, 0.8824], ["Y", 0.9199, 0.4005, 0.6373], ["O", 0.0718, 0.8754, 0.8813], ["B", 0.0752, 0.6133, 0.726], ["B", 0.5804, 0.3335, 0.5317], ["B", 0.2944, 0.3016, 0.0032], ["B", 0.1153, 0.951, 0.953], ["O", 0.7061, 0.1765, 0.0801], ["O", 0.0628, 0.9223, 0.639], ["O", 0.3097, 0.974, 0.336], ["B", 0.5589, 0.1286, 0.7887], ["B", 0.0729, 0.3547, 0.1503], ["O", 0.3162, 0.2738, 0.1167], ["B", 0.1289, 0.021, 0.139], ["O", 0.0251, 0.0946, 0.5498], ["O", 0.7478, 0.371, 0.8186], ["B", 0.9625, 0.8632, 0.8489], ["O", 0.5881, 0.484, 0.8041], ["O", 0.9459, 0.9514, 0.4287], ["O", 0.6826, 0.9263, 0.527], ["B", 0.8055, 0.3694, 0.2513], ["B", 0.3137, 0.6733, 0.9578], ["O", 0.8026, 0.8146, 0.4146], ["B", 0.7168, 0.8173, 0.4925], ["O", 0.4998, 0.3543, 0.1478], ["O", 0.2756, 0.1598, 0.2733], ["B", 0.0293, 0.1828, 0.7987], ["O", 0.2599, 0.4218, 0.4288], ["O", 0.0557, 0.3238, 0.042], ["Y", 0.6901, 0.5531, 0.4552], ["O", 0.5659, 0.4422, 0.5225], ["B", 0.5575, 0.5813, 0.7768], ["O", 0.3053, 0.4113, 0.7876], ["O", 0.1648, 0.8396, 0.3636], ["O", 0.5845, 0.0263, 0.0451], ["B", 0.0658, 0.514, 0.2665], ["O", 0.4317, 0.924, 0.9758], ["O", 0.2946, 0.7245, 0.4667], ["B", 0.3117, 0.4685, 0.8831], ["B", 0.1782, 0.1355, 0.9643], ["O", 0.0545, 0.1715, 0.9226], ["O", 0.5853, 0.6042, 0.2923], ["O", 0.6389, 0.0557, 0.3823], ["B", 0.3947, 0.8636, 0.8866], ["O", 0.752, 0.0442, 0.941], ["O", 0.6294, 0.2159, 0.8052], ["O", 0.5025, 0.0804, 0.8739], ["O", 0.2516, 0.222, 0.9375], ["O", 0.8782, 0.9066, 0.9093], ["B", 0.9015, 0.237, 0.3898]]}, "structure_after_r2scan": {"lattice_angstrom": [[11.732, -0.045, 0.237], [-0.045, 11.248, 0.088], [0.237, 0.088, 12.216]], "sites_fractional": [["O", 0.9988, 0.5367, 0.358], ["O", 0.2006, 0.3944, 0.6555], ["O", 0.3176, 0.7646, 0.9121], ["O", 0.1289, 0.9243, 0.2264], ["B", 0.6706, 0.0644, 0.4526], ["O", 0.0639, 0.9206, 0.0512], ["B", 0.2614, 0.4111, 0.3604], ["O", 0.9175, 0.8425, 0.5441], ["B", 0.6813, 0.1057, 0.9984], ["O", 0.46, 0.7232, 0.4185], ["O", 0.7022, 0.9315, 0.7691], ["O", 0.7422, 0.1345, 0.5035], ["B", 0.4899, 0.1792, 0.5864], ["O", 0.5429, 0.6672, 0.6924], ["B", 0.0839, 0.0465, 0.6423], ["O", 0.3659, 0.521, 0.6644], ["B", 0.2977, 0.4343, 0.7042], ["B", 0.9151, 0.9079, 0.4494], ["B", 0.7064, 0.2941, 0.7423], ["B", 0.0271, 0.103, 0.4561], ["B", 0.7564, 0.2583, 0.5248], ["Y", 0.3406, 0.7023, 0.7162], ["B", 0.9822, 0.8551, 0.6331], ["B", 0.2052, 0.1915, 0.1883], ["O", 0.9789, 0.5434, 0.7646], ["B", 0.4879, 0.1066, 0.3915], ["B", 0.015, 0.2604, 0.9831], ["O", 0.8073, 0.3668, 0.1231], ["B", 0.1722, 0.4087, 0.5484], ["O", 0.3137, 0.649, 0.0784], ["O", 0.4157, 0.0837, 0.3116], ["B", 0.1789, 0.8827, 0.3189], ["O", 0.0975, 0.0884, 0.7447], ["O", 0.3565, 0.3846, 0.994], ["Y", 0.5821, 0.8535, 0.6567], ["O", 0.7653, 0.4765, 0.2772], ["B", 0.5031, 0.0196, 0.9531], ["B", 0.6535, 0.4537, 0.8596], ["O", 0.8883, 0.3027, 0.2844], ["O", 0.1637, 0.0958, 0.0989], ["O", 0.9052, 0.2292, 0.0021], ["O", 0.6661, 0.3419, 0.4881], ["B", 0.8102, 0.2661, 0.0603], ["B", 0.4774, 0.6534, 0.3272], ["O", 0.1947, 0.493, 0.312], ["O", 0.394, 0.6609, 0.2509], ["O", 0.409, 0.8254, 0.5782], ["O", 0.0529, 0.4768, 0.181], ["O", 0.1291, 0.2846, 0.1991], ["O", 0.9883, 0.268, 0.7681], ["O", 0.4441, 0.8564, 0.789], ["B", 0.3962, 0.3233, 0.2076], ["B", 0.7678, 0.9655, 0.8494], ["O", 0.8658, 0.3005, 0.4825], ["O", 0.4461, 0.1356, 0.4942], ["O", 0.6971, 0.7443, 0.492], ["O", 0.7644, 0.2714, 0.646], ["O", 0.5215, 0.1015, 0.6672], ["O", 0.0775, 0.6456, 0.5076], ["Y", 0.6218, 0.4885, 0.1401], ["O", 0.5001, 0.2997, 0.6036], ["B", 0.412, 0.6451, 0.14], ["B", 0.3033, 0.0524, 0.3178], ["B", 0.0015, 0.551, 0.4756], ["O", 0.1584, 0.665, 0.7434], ["B", 0.3786, 0.7608, 0.4911], ["O", 0.3465, 0.3538, 0.3044], ["O", 0.6618, 0.4622, 0.9648], ["B", 0.1609, 0.7124, 0.4574], ["O", 0.8879, 0.5462, 0.524], ["O", 0.5133, 0.6277, 0.0905], ["O", 0.0125, 0.1974, 0.388], ["O", 0.1968, 0.0018, 0.9221], ["O", 0.0609, 0.4334, 0.5284], ["O", 0.9405, 0.804, 0.7278], ["O", 0.3287, 0.565, 0.8949], ["Y", 0.9211, 0.4026, 0.6573], ["O", 0.0633, 0.8556, 0.8679], ["B", 0.0673, 0.6066, 0.7523], ["B", 0.5823, 0.3753, 0.564], ["B", 0.3233, 0.2731, 0.0232], ["B", 0.107, 0.9254, 0.9454], ["O", 0.713, 0.201, 0.0594], ["O", 0.0784, 0.9261, 0.6289], ["O", 0.2714, 0.9418, 0.3584], ["B", 0.5491, 0.1357, 0.7731], ["B", 0.0844, 0.3723, 0.1368], ["O", 0.3218, 0.2462, 0.1377], ["B", 0.1191, 0.9791, 0.1304], ["O", 0.0733, 0.1238, 0.5556], ["O", 0.7414, 0.3961, 0.7912], ["B", 0.9568, 0.857, 0.8272], ["O", 0.5631, 0.4908, 0.797], ["O", 0.9927, 0.9945, 0.4202], ["O", 0.6567, 0.9463, 0.491], ["B", 0.823, 0.3854, 0.2344], ["B", 0.3221, 0.6571, 0.9687], ["O", 0.8207, 0.8884, 0.389], ["B", 0.726, 0.8512, 0.4539], ["O", 0.4989, 0.3485, 0.1708], ["O", 0.2231, 0.1279, 0.2831], ["B", 0.0539, 0.1828, 0.8008], ["O", 0.2545, 0.3864, 0.4699], ["O", 0.0701, 0.3525, 0.0268], ["Y", 0.7208, 0.5578, 0.4383], ["O", 0.5945, 0.4907, 0.598], ["B", 0.5566, 0.5494, 0.6979], ["O", 0.3136, 0.3812, 0.8067], ["O", 0.1351, 0.7829, 0.3677], ["O", 0.5775, 0.055, 0.0281], ["B", 0.0821, 0.5039, 0.2874], ["O", 0.4338, 0.9233, 0.9759], ["O", 0.2675, 0.7137, 0.5003], ["B", 0.3358, 0.4423, 0.8969], ["B", 0.1926, 0.1115, 0.9718], ["O", 0.0815, 0.1796, 0.9181], ["O", 0.5722, 0.5858, 0.318], ["O", 0.6026, 0.1007, 0.3708], ["B", 0.4014, 0.8537, 0.8917], ["O", 0.7462, 0.064, 0.9148], ["O", 0.6219, 0.2269, 0.7919], ["O", 0.4921, 0.0784, 0.8552], ["O", 0.2838, 0.1901, 0.9569], ["O", 0.871, 0.915, 0.8792], ["B", 0.9213, 0.27, 0.3857]]}, "run_times": ["r²SCAN and HSE06 on the channel's crystal in our DFT code (4 atoms): 11 s on 16 vCPUs (Intel Xeon).", "melt, quench and vibrations of the glass with PET-MAD, 6 runs (125 atoms): 1,963 to 2,619 s each on 4 vCPUs (AMD EPYC).", "r²SCAN relaxation of the glass in our DFT code, 6 runs (125 atoms): 328 to 1,206 s each on 16 vCPUs (Intel Xeon).", "levels of the glass in our DFT code, once with HSE06 and twice with dielectric-dependent PBE0, 6 runs (125 atoms): 418 to 707 s each on 16 vCPUs (Intel Xeon).", "melt and quench of the insulator on the channel with PET-MAD, 10 runs (307 atoms): 665 to 2,679 s each on 16 vCPUs (AMD EPYC, Intel Xeon).", "r²SCAN relaxation of the stack in our DFT code, 10 runs (397 atoms): 357 to 1,214 s each on 16 vCPUs (Intel Xeon)."]}